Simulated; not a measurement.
{"formula": "As3Se4", "space_group": "R-3m", "property": "Raman spectrum", "method": {"name": "harmonic modes at Γ, from force constants by displacements in r²SCAN+rVV10", "program": "The DFT code, with our own scripts for the modes and their symmetries", "known_error": "In our tests on 8 metals, half of 23 measured Raman lines were met within 2.1%, but three were 13 to 15% off; none of those crystals had an imaginary mode at Γ."}, "notes": ["Only a few kinds of bond are examined in naming a mode's motion, so it may also stretch others.", "The lines' areas aren't calculated.", "A negative frequency is an imaginary one.", "The k-points can move a metal's low modes far: in our tests a denser mesh raised one by half in one metal, and made a large imaginary one real in another.", "Wavevectors q are in the reciprocal axes of the conventional cell."], "caution": "Some of these results are doubtful; see the notes after them.", "values": {"lines_allowed_by_symmetry": 6, "strongest_line_cm-1": null, "strongest_line_percent_of_area": null, "strongest_line_efficiency_1e-9_per_cm_per_sr": null, "total_efficiency_1e-9_per_cm_per_sr": null, "lines": [{"frequency_cm-1": -92, "symmetry": "Eg", "kinetic_energy_and_motion": "As 59%, Se 41%; stretches As–Se"}, {"frequency_cm-1": 51, "symmetry": "Eg", "kinetic_energy_and_motion": "Se 59%, As 41%"}, {"frequency_cm-1": 69, "symmetry": "A1g", "kinetic_energy_and_motion": "Se 57%, As 43%"}, {"frequency_cm-1": 137, "symmetry": "Eg", "kinetic_energy_and_motion": "Se 100%"}, {"frequency_cm-1": 171, "symmetry": "A1g", "kinetic_energy_and_motion": "Se 99%"}, {"frequency_cm-1": 197, "symmetry": "A1g", "kinetic_energy_and_motion": "As 55%, Se 45%"}], "optical_modes_by_where_symmetry_allows_them": {"Raman": "3A1g + 3Eg", "infrared": "3A2u + 3Eu"}}, "structure": {"cell": {"a": 3.91, "c": 36.038}, "sites": [["As", "3a", 0, 0, 0], ["As", "6c", 0, 0, 0.4248], ["Se", "6c", 0, 0, 0.1281], ["Se", "6c", 0, 0, 0.2909]], "relaxed_in": "r²SCAN+rVV10", "starting_structure": "a guess, made by putting other elements into another crystal's structure, and relaxing or resizing it with learned potentials"}, "ground_state": {"method": "r²SCAN+rVV10", "program": "dft", "energy_above_hull_meV_per_atom": 133, "magnetic_order": "none"}, "notes_on_the_results": {"notes": ["In frozen waves, with the same functional and other k-points, the mode nearest to the one at 92i cm⁻¹ lies at 75i, so that frequency is doubtful.", "In r²SCAN+rVV10 the crystal has no gap, so any laser would be in resonance.", "An imaginary frequency means that in r²SCAN+rVV10 the crystal would distort along that vibration. Moving the atoms along the vibration at 92i cm⁻¹ would lower the space group to C2/m, or further, depending on how its components are combined.", "Its harmonic spectrum, by frozen waves, has a mode of 98i cm⁻¹ at q = (1/4, 0, 1), so the crystal may distort at 0 K, and all of this is for the undistorted structure."]}, "run_times": {"this_property": ["r²SCAN+rVV10 finite-difference Γ-point phonons with their ground state (7 atoms, 675 k-points): 4.1 min on 16 vCPUs (Intel Xeon)."]}}